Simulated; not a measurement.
{"formula": "Rb6Mn2CrCl12", "space_group": "I4/mmm", "property": "Bader charges", "method": {"name": "r²SCAN+U+rVV10 (U = 1.7 eV on Mn and 1 eV on Cr), with Bader's analysis of the density", "program": "our DFT code", "known_error": "In our tests on over 100 crystals, our DFT code's and VASP's mean charges of an element differed by 0.01 e in the median, and by about 0.3 e at most, in perchlorates, where our DFT code's match a calculation with all the electrons."}, "notes": ["A Bader charge is not an oxidation state: in a salt it's usually smaller, and in an alloy it also counts how the atoms share the space.", "Our own script averages the atoms' charges, and gives any maximum of the density on a bond between two like atoms of a non-metal or metalloid to those atoms.", "Electrons between the atoms, as in an electride, count as an atom's unless the density has a maximum there.", "The remaining notes are on the crystal's structure and ground state.", "r²SCAN+U+rVV10 can choose the wrong magnetic order, or give one to a crystal that really has none."], "caution": "The crystal's structure or ground state is in some doubt; see the notes after the results.", "values": {"mean_charges_e": {"Rb": 0.87, "Mn": 1.46, "Cr": 1.38, "Cl": -0.79}, "mean_basin_volumes_Å3": {"Rb": 28.1, "Mn": 10.9, "Cr": 11.0, "Cl": 32.0}}, "structure": {"cell": {"a": 5.008, "c": 48.024}, "sites": [["Rb", "4e", 0, 0, 0.1184], ["Rb", "4e", 0, 0, 0.2137], ["Rb", "4e", 0, 0, 0.454], ["Mn", "4e", 0, 0, 0.3339], ["Cr", "2a", 0, 0, 0], ["Cl", "4c", 0, 0.5, 0], ["Cl", "4e", 0, 0, 0.0509], ["Cl", "4e", 0, 0, 0.281], ["Cl", "4e", 0, 0, 0.3867], ["Cl", "8g", 0, 0.5, 0.1661]], "relaxed_in": "r²SCAN+U+rVV10 (U = 1.7 eV on Mn and 1 eV on Cr)", "starting_structure": "a calculated one from the Materials Project"}, "ground_state": {"method": "r²SCAN+U+rVV10", "program": "our DFT code", "energy_above_hull_meV_per_atom": 7, "magnetic_order": "ferromagnetic", "kind_of_order_is_decided_in_this_method": false}, "notes_on_the_results": {"notes": ["The basins leave out 3% of the cell, where the density is under 0.001 electrons per bohr³.", "The remaining notes are on the crystal's structure and ground state.", "The magnetic order is undecided, since the lowest states are too close to rank with confidence.", "The gap depends on the order: in r²SCAN+U+rVV10 and on the same k-points, another state, with opposed spins and no net moment, has a gap of 1.20 eV.", "The Cr ions lie on a symmetry axis and, by a rough count from the net moment, may have their d level partly filled, and no run started from a Jahn–Teller distortion that alternates from ion to ion. So r²SCAN+U+rVV10 could have missed a gap that needs such a distortion, or an order of the orbitals or charges.", "The ground state's Fermi level lies about 0.8 eV below a gap of about 0.6 eV, with 1 hole between them for every 21 atoms.", "The crystal comes out as a metal with its U, which suits insulators: a U favours moments, and an order of charges or orbitals that would open a gap can be missed."]}, "run_times": {"this_property": ["Our DFT code, r²SCAN+U+rVV10 single point with Bader charges (21 atoms, 200 k-points, spin-polarised): 87 s on 16 vCPUs (Intel Xeon)."]}}